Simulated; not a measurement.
{"series": "Planar faults in zinc-blende GaN", "what_changes": "the fault or slip", "about": "These values are gathered from the members' own records, and the series may have further members that aren't given here. A pair of members is compared in the methods that have both. The methods disagree on it if two put it in opposite orders, each by more than any stated margin, and it's otherwise too close to tell if one is within that margin. Signs are counted likewise. A percentage is null where the mean size is within the margin. Agreement between methods doesn't show that they're right.", "quantities": [{"quantity": "the fault's energy, in mJ/m²", "methods_and_checks": [{"for": ["antiphase boundary on (1 1 0)", "antiphase boundary on (1 1 2)", "shifted antiphase boundary on (1 1 0)"], "about": "r²SCAN relaxed a member in the DFT code, with plane waves and PAW, and any other functional is a single point on that structure, scaled to its own volume but for HSE06 and TASK. Boundaries of this sort haven't been checked against measurements."}, {"for": ["coherent twin boundary on (1 1 1)", "extrinsic stacking fault on (1 1 1)", "inclusion of four hexagonally stacked layers on (1 1 1)", "intrinsic stacking fault on (1 1 1)", "twin lamella three spacings thick on (1 1 1)"], "about": "r²SCAN relaxed a member in the DFT code, with plane waves and PAW, and any other functional is a single point on that structure, scaled to its own volume but for HSE06 and TASK. Against measured intrinsic, I2 and single Shockley faults in 20 semiconductors, the median error was 10% (6 mJ/m²) in r²SCAN, 11% in HSE06, 18% in PBEsol and 29% in LDA. r²SCAN missed by a factor of 1.7 to 4.6 in ZnO, where it was low, and in GaN, InN, BeO, ZnS and ZnSe, where it was high. Other stackings' energies weren't checked."}], "members": [{"member": "antiphase boundary on (1 1 0)", "r2SCAN": 3731.0, "HSE06": 3713.0, "PBEsol": 3329.0, "LDA": 3440.0}, {"member": "antiphase boundary on (1 1 2)", "note": "The two unlike boundaries charge each other, so that in r²SCAN an electron's potential energy changes by about 1.8 eV from one to the other. So the energy depends on their spacing, and no band edges are given, as the cell's aren't a lone boundary's.", "r2SCAN": 4050.0, "HSE06": 4084.0, "PBEsol": 3606.0, "LDA": 3787.0}, {"member": "coherent twin boundary on (1 1 1)", "r2SCAN": -27.3, "HSE06": -35.9, "PBEsol": -23.9, "LDA": -23.2}, {"member": "extrinsic stacking fault on (1 1 1)", "r2SCAN": -54.4, "HSE06": -71.7, "PBEsol": -47.4, "LDA": -46.0}, {"member": "inclusion of four hexagonally stacked layers on (1 1 1)", "r2SCAN": -102.0, "HSE06": -136.0, "PBEsol": -86.3, "LDA": -82.5}, {"member": "intrinsic stacking fault on (1 1 1)", "r2SCAN": -52.0, "HSE06": -69.2, "PBEsol": -44.5, "LDA": -42.8}, {"member": "shifted antiphase boundary on (1 1 0)", "r2SCAN": 1298.0, "HSE06": 1263.0, "PBEsol": 1257.0, "LDA": 1360.0}, {"member": "twin lamella three spacings thick on (1 1 1)", "r2SCAN": -54.7, "HSE06": -71.9, "PBEsol": -47.7, "LDA": -46.3}], "agreement": {"margin": 2.0, "all methods": {"on_each_member's_sign": {"agree": 8, "disagree": 0}, "on_each_pair's_order": {"agree": 27, "disagree": 0, "too_close_to_tell": 1}}, "HSE06 against r2SCAN": {"on_each_member's_sign": {"agree": 8, "disagree": 0}, "on_each_pair's_order": {"agree": 27, "disagree": 0, "too_close_to_tell": 1}, "mean_difference": -14.2, "mean_absolute_difference_as_percent_of_the_mean_size": 1.9, "mean_absolute_difference_in_changes_between_members_as_percent_of_their_mean_size": 1.2}, "PBEsol against r2SCAN": {"on_each_member's_sign": {"agree": 8, "disagree": 0}, "on_each_pair's_order": {"agree": 27, "disagree": 0, "too_close_to_tell": 1}, "mean_difference": -106.0, "mean_absolute_difference_as_percent_of_the_mean_size": 9.9, "mean_absolute_difference_in_changes_between_members_as_percent_of_their_mean_size": 10.4}, "LDA against r2SCAN": {"on_each_member's_sign": {"agree": 8, "disagree": 0}, "on_each_pair's_order": {"agree": 27, "disagree": 0, "too_close_to_tell": 1}, "mean_difference": -55.3, "mean_absolute_difference_as_percent_of_the_mean_size": 7.1, "mean_absolute_difference_in_changes_between_members_as_percent_of_their_mean_size": 7.5}}}, {"quantity": "the narrowing of the gap in the repeated cell, in eV", "methods_and_checks": ["Repeating the fault confines an edge that it doesn't bind, which lessens a narrowing or makes it negative. A lone fault has no such part. r²SCAN relaxed a member in the DFT code, with plane waves and PAW, and any other functional is a single point on that structure, scaled to its own volume but for HSE06 and TASK. Against 12 measured falls of an exciton's energy at stacking faults, HSE06's narrowing had a median error of 23% (0.03 eV). It was within 15% for six of seven faults in 4H-SiC and 78% too large for the (4,1) fault, and 31 to 52% too small in GaN, ZnO and GaAs. Other boundaries' levels weren't checked. Cells half as long again moved five narrowings by 0.02 eV (14%) on average, and more than doubled 3C-SiC's, which is polar."], "members": [{"member": "antiphase boundary on (1 1 0)", "HSE06": 0.943, "r2SCAN": 0.761, "TASK": 0.901}, {"member": "coherent twin boundary on (1 1 1)", "HSE06": -0.006, "r2SCAN": -0.006, "TASK": -0.006}, {"member": "extrinsic stacking fault on (1 1 1)", "HSE06": 0.02, "r2SCAN": 0.017, "TASK": 0.024}, {"member": "inclusion of four hexagonally stacked layers on (1 1 1)", "HSE06": 0.07, "r2SCAN": 0.062, "TASK": 0.083}, {"member": "intrinsic stacking fault on (1 1 1)", "HSE06": 0.017, "r2SCAN": 0.014, "TASK": 0.021}, {"member": "shifted antiphase boundary on (1 1 0)", "HSE06": 0.135, "r2SCAN": 0.145, "TASK": 0.143}, {"member": "twin lamella three spacings thick on (1 1 1)", "HSE06": 0.022, "r2SCAN": 0.019, "TASK": 0.027}], "agreement": {"margin": 0.01, "all methods": {"on_each_member's_sign": {"agree": 6, "disagree": 0, "too_close_to_tell": 1}, "on_each_pair's_order": {"agree": 18, "disagree": 0, "too_close_to_tell": 3}}, "r2SCAN against HSE06": {"on_each_member's_sign": {"agree": 6, "disagree": 0, "too_close_to_tell": 1}, "on_each_pair's_order": {"agree": 18, "disagree": 0, "too_close_to_tell": 3}, "mean_difference": -0.027, "mean_absolute_difference_as_percent_of_the_mean_size": 17.2, "mean_absolute_difference_in_changes_between_members_as_percent_of_their_mean_size": 18.9}, "TASK against HSE06": {"on_each_member's_sign": {"agree": 6, "disagree": 0, "too_close_to_tell": 1}, "on_each_pair's_order": {"agree": 18, "disagree": 0, "too_close_to_tell": 3}, "mean_difference": -0.00114, "mean_absolute_difference_as_percent_of_the_mean_size": 6.3, "mean_absolute_difference_in_changes_between_members_as_percent_of_their_mean_size": 5.8}}}]}